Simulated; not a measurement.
{"formula": "CuGaSe2", "space_group": "I-42d", "property": "the elastic constants, and the bulk, shear and Young's moduli, in a hybrid", "method": {"name": "small strains in a hybrid, starting from the crystal as relaxed in B3LYP", "program": "dft", "run_in": "B3LYP", "as_run": ["The DFT code strained the relaxed crystal in B3LYP. Its stresses are corrected for a coarse k-mesh by runs of r²SCAN."], "in_general": "The crystal is strained slightly along each independent direction, in the hybrid that relaxed it and its own magnetic order. Each cell's atoms are relaxed on a coarse k-mesh, and r²SCAN's change of stress on a fine one corrects for that, except in a magnetic or correlated insulator, or where a strain nearly closes r²SCAN's gap. The moduli are Hill's means at 0 K. The DFT code relaxes the crystal and each strained cell's atoms, and gives the stresses. Our own scripts combine them and fit the constants."}, "notes": ["The DFT code strained the relaxed crystal in B3LYP. Its stresses are corrected for a coarse k-mesh by runs of r²SCAN."], "structure": {"cell": {"a": 5.746, "c": 11.294}, "sites": [["Cu", "4a", 0, 0, 0], ["Ga", "4b", 0, 0, 0.5], ["Se", "8d", 0.2531, 0.25, 0.125]], "relaxed_in": "B3LYP", "starting_structure": "a measured one from the Crystallography Open Database"}, "values": {"bulk_modulus_in_GPa": 56, "shear_modulus_in_GPa": 31, "Young's_modulus_in_GPa": 78}, "notes_on_the_results": {"notes": ["Elastic constants in GPa (atoms relaxed under strains of about 1%, x along a and y in the plane of a and b): C₁₁ = 81.8, C₁₂ = 42.0, C₁₃ = 43.9, C₃₃ = 83.4, C₄₄ = 41.6, C₆₆ = 40.7.", "A polycrystal, by Hill's mean: bulk modulus 56.3 GPa, shear modulus 30.5 GPa, Young's modulus 77.6 GPa, Poisson's ratio 0.27.", "Held at the hybrid's lattice and not its own, and with its atoms relaxed, r²SCAN gives a bulk modulus of 49.9 GPa and a shear modulus of 30.7 GPa."]}, "run_times": {"this_calculation": ["r²SCAN relaxation in a fixed cell for the elastic constants, 5 runs (8 atoms, 12×12×12 k-mesh): from 47 s (3 steps) to 3.0 min (5 steps) on 16 vCPUs (AMD EPYC), summing to 11 min.", "B3LYP relaxation in a fixed cell for the elastic constants, 4 runs (8 atoms, 75 k-points): from 2.4 min to 4.3 min (both of those: 4 steps) on 16 vCPUs (AMD EPYC), summing to 13 min.", "r²SCAN single point for the elastic constants, 4 runs (8 atoms, 75 k-points): 7 to 8 s each on 4 vCPUs (AMD EPYC), summing to 30 s.", "r²SCAN single point for the elastic constants, 4 runs (8 atoms, 12×12×12 k-mesh): 21 to 48 s each on 16 vCPUs, summing to 2.5 min.", "Together these used 7.1 vCPU-hours."]}}